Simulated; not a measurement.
{"material": "amorphous SiO₂/largely crystalline HfO₂ with an oxide layer of 50% Ca and 50% Zr", "family": "dipole layers between amorphous silica and largely crystalline hafnia", "design": {"dopant": "Zr", "codopant": "Ca", "share": 50}, "added_cations_1e14_per_cm2": {"Ca": 3.63, "Zr": 3.63}, "method": "Learned potentials made this structure. NEP89 quenched the two films, and PET-MAD relaxed them, and then, with every mass set to 25 u, melted the middle of the stack at 5000 K, held it at 3200 K for 4.5 ps, cooled it to 1400 K in 9 ps and then to 100 K, and relaxed it. r²SCAN at 500 eV (PAW, Γ point, dipole correction) then relaxed it for up to 12 steps, towards 0.12 eV/Å. Atoms tagged 0 stayed where the potentials put them, and those tagged 2 moved as one body. The undoped stacks' and crystalline oxides' values were calculated beforehand in the DFT code, with the same PAW files. A threshold shift is the vacuum step of a blank, which is the same stack with a layer of HfO₂, less this stack's.", "check_against_measurements": "This method missed its check: for six elements, differences between mean shifts were 0.32 V off, where 0.25 was allowed and predicting no change gives 0.44. That supports a large change's direction, and not its size. The other quantities are unchecked. No measured shift was compared for Ca. No measured shift was compared for Zr.", "limits": "There is no silicon channel, gate metal or fixed charge, and the layer was put at the interface by hand. The potentials have no explicit long-range electrostatics. PET-MAD's energies favour large dipoles more than r²SCAN's do, so it probably exaggerates differences between layers. The slab's free faces can set its gap. The melt's height is fixed by an assumed volume for each oxide, which the added thickness mostly repeats.", "note": "This is one small glass. Its step scatters from glass to glass by 0.6 to 1.2 V, depending on the layer, so only the mean of many is a prediction. A state's shares are as the DFT code divides it among the atoms, and another division would give other shares.", "zero_of_the_shifts": "The blank only adds HfO₂ to HfO₂, which should shift nothing, yet its vacuum step lies 0.26 ± 0.05 V from that of the stack with no layer, for an unknown cause. So the zero of these shifts is unsure by about that much, and those from the blank were mostly more negative than the measured ones.", "threshold_shift_of_all_cells_V": {"mean": -0.482, "standard_error": 0.075, "cells": 127, "mean_from_the_stack_with_no_layer": -0.213}, "r2SCAN": {"vacuum_step_hafnia_less_silica_eV": -1.526, "slab_gap_eV": 3.827, "highest_filled_state_shares": {"O": 0.94, "Si": 0.04, "Hf": 0.0, "Zr": 0.0, "Ca": 0.03}, "lowest_empty_state_shares": {"O": 0.39, "Si": 0.0, "Hf": 0.57, "Zr": 0.04, "Ca": 0.0}, "threshold_shift_V": 0.558, "largest_force_left_eV_per_angstrom": 0.064, "dopants": {"Ca": {"effective_coordination_number": 4.83, "oxygen_bond_angstrom": 2.309, "share_of_its_oxygens_on_Si": 0.67, "share_of_its_oxygens_on_Hf": 0.5}, "Zr": {"effective_coordination_number": 4.44, "oxygen_bond_angstrom": 2.038, "share_of_its_oxygens_on_Si": 0.57, "share_of_its_oxygens_on_Hf": 0.48}}, "Si_O_Si_bridges": 39, "oxygens_on_one_Si": 18, "O_O_bonds": 0}, "structure_from_the_learned_potentials": {"cell_angstrom": [10.5, 10.5, 29.0], "elements": "O O O Si O O Si O O Si Si Si O O Si Si O Si O Si O Si Si Si O O Si O Si O O O Si Si O O Si O O Si O O Si O O O O O O O O O O Si O Si Si O O Si O O O O O O O O Si O O O O Hf Hf O O O O O O O O Hf Hf O O Hf O O O Hf O O O O Hf Hf O O O O Hf O Hf O O O Hf O Hf Hf O O O O O Hf Hf Hf O O O Hf Hf O O Hf O Hf O O O Hf O Hf O O O O Hf O Hf O O O Zr O O O Ca Zr Ca O O O O O Zr Zr Ca O Ca O", "tags": "01101111001111000100001000001101110101111011110100001100111001111000101021211221222121121211111111222211122221221211122112212211122222112112221111111111111111111111", "positions_angstrom": [[9.99, 1.163, 5.437], [4.01, 3.577, 15.138], [6.755, 5.621, 16.322], [6.334, 0.602, 7.227], [10.214, 8.164, 9.387], [7.632, 5.247, 12.437], [8.619, 4.097, 11.74], [0.522, 9.227, 11.543], [8.33, 4.993, 7.93], [7.31, 4.896, 9.194], [0.049, 1.718, 9.316], [3.632, 7.664, 9.389], [8.421, 9.639, 10.708], [0.812, 2.845, 10.155], [10.016, 8.405, 7.818], [2.273, 7.023, 7.047], [2.165, 5.665, 6.149], [7.528, 6.668, 11.629], [5.89, 4.426, 8.513], [10.462, 2.546, 6.226], [2.137, 4.033, 8.218], [7.879, 7.685, 6.004], [3.817, 1.988, 15.42], [8.198, 4.75, 6.313], [9.816, 9.944, 7.317], [5.176, 10.099, 6.675], [4.969, 8.501, 6.897], [7.59, 0.715, 6.208], [7.558, 2.462, 13.794], [7.195, 6.293, 10.065], [8.616, 7.689, 7.441], [6.074, 2.773, 13.308], [1.055, 5.119, 12.248], [9.653, 8.611, 10.805], [2.608, 6.528, 8.572], [7.924, 3.852, 10.28], [9.007, 10.452, 5.992], [2.249, 2.095, 15.881], [3.543, 2.939, 10.155], [7.734, 0.473, 9.985], [2.671, 0.377, 11.652], [3.49, 7.952, 6.452], [2.899, 7.666, 16.087], [9.001, 7.436, 11.705], [9.02, 1.421, 9.735], [6.714, 0.925, 11.098], [8.546, 9.016, 5.24], [1.439, 4.276, 13.593], [6.987, 0.029, 8.592], [0.841, 7.789, 7.096], [8.214, 6.169, 5.47], [1.482, 3.083, 5.865], [4.176, 8.195, 15.294], [3.43, 10.337, 13.029], [6.249, 7.796, 6.159], [5.566, 3.624, 7.114], [2.206, 3.702, 9.838], [6.483, 7.597, 12.414], [0.926, 0.356, 9.553], [2.477, 4.132, 6.633], [10.492, 2.224, 7.809], [8.639, 2.749, 12.599], [4.119, 7.142, 10.811], [2.66, 8.962, 9.756], [2.57, 6.09, 16.044], [5.664, 2.043, 7.427], [4.088, 3.887, 6.486], [4.992, 8.235, 8.486], [1.757, 9.987, 10.608], [6.736, 4.058, 6.066], [1.999, 4.933, 10.941], [9.41, 3.754, 5.883], [3.514, 0.346, 21.746], [1.005, 2.154, 17.618], [2.101, 5.602, 22.231], [2.184, 0.427, 18.01], [0.728, 7.608, 18.874], [8.722, 2.104, 23.711], [8.724, 9.1, 23.712], [4.334, 6.042, 18.973], [0.986, 0.353, 21.946], [6.237, 3.854, 21.946], [0.664, 9.104, 23.758], [0.812, 9.343, 17.674], [10.018, 0.352, 23.338], [10.491, 0.596, 16.635], [10.438, 10.131, 19.278], [2.102, 9.102, 22.231], [0.143, 3.741, 16.381], [8.723, 5.604, 23.713], [2.583, 9.151, 20.151], [8.856, 3.88, 19.671], [5.226, 3.672, 18.699], [10.035, 5.408, 20.071], [7.366, 5.549, 20.075], [7.885, 3.492, 15.006], [2.771, 7.272, 19.472], [6.284, 2.055, 18.103], [8.766, 7.347, 21.754], [3.472, 9.1, 23.704], [8.766, 0.348, 21.755], [0.664, 2.103, 23.759], [3.362, 0.434, 19.637], [7.951, 8.986, 20.044], [7.881, 7.479, 16.404], [6.238, 0.355, 21.946], [3.513, 3.85, 21.748], [0.985, 3.852, 21.943], [4.766, 7.352, 23.333], [2.571, 2.202, 20.07], [7.354, 9.104, 22.239], [2.1, 2.104, 22.231], [7.742, 0.67, 17.593], [5.912, 2.103, 23.759], [2.148, 5.529, 20.164], [8.689, 6.207, 17.936], [2.994, 8.262, 17.641], [4.765, 0.352, 23.331], [10.018, 3.852, 23.337], [3.386, 4.08, 19.47], [5.174, 0.554, 18.926], [0.987, 7.352, 21.945], [6.239, 7.354, 21.948], [6.283, 5.695, 18.356], [4.766, 3.852, 23.332], [5.912, 5.602, 23.76], [1.428, 8.404, 15.707], [8.814, 4.652, 16.285], [9.346, 8.784, 17.076], [7.352, 2.104, 22.238], [3.471, 2.101, 23.702], [3.473, 5.604, 23.703], [0.666, 5.601, 23.758], [10.018, 7.352, 23.337], [9.607, 9.409, 14.183], [9.359, 7.14, 19.607], [3.515, 7.348, 21.746], [7.5, 2.081, 20.009], [6.395, 7.653, 17.849], [8.763, 3.851, 21.755], [7.353, 5.603, 22.24], [5.912, 9.105, 23.759], [8.766, 10.415, 15.815], [7.824, 0.979, 14.351], [10.111, 2.462, 19.043], [3.646, 1.059, 14.055], [2.063, 4.255, 15.474], [2.555, 8.996, 13.324], [1.033, 6.662, 12.788], [9.126, 6.324, 15.275], [7.142, 9.821, 12.882], [8.652, 0.252, 19.545], [5.818, 4.755, 14.413], [5.008, 1.47, 16.415], [10.06, 4.761, 11.713], [2.336, 3.738, 17.863], [4.887, 9.773, 12.697], [7.158, 9.112, 15.494], [0.661, 8.309, 13.785], [4.385, 7.57, 12.75], [5.33, 9.464, 16.864], [4.244, 5.908, 13.49], [4.886, 2.087, 11.535], [7.726, 3.728, 17.917]]}, "structure_after_r2SCAN": {"cell_angstrom": [10.5, 10.5, 29.0], "elements": "O O O Si O O Si O O Si Si Si O O Si Si O Si O Si O Si Si Si O O Si O Si O O O Si Si O O Si O O Si O O Si O O O O O O O O O O Si O Si Si O O Si O O O O O O O O Si O O O O Hf Hf O O O O O O O O Hf Hf O O Hf O O O Hf O O O O Hf Hf O O O O Hf O Hf O O O Hf O Hf Hf O O O O O Hf Hf Hf O O O Hf Hf O O Hf O Hf O O O Hf O Hf O O O O Hf O Hf O O O Zr O O O Ca Zr Ca O O O O O Zr Zr Ca O Ca O", "tags": "01101111001111000100001000001101110101111011110100001100111001111000101021211221222121121211111111222211122221221211122112212211122222112112221111111111111111111111", "positions_angstrom": [[9.99, 1.163, 5.437], [3.977, 3.317, 15.037], [6.719, 5.324, 16.1], [6.334, 0.602, 7.227], [10.212, 8.047, 9.366], [7.7, 5.08, 12.414], [8.654, 3.951, 11.646], [0.496, 9.119, 11.484], [8.33, 4.993, 7.93], [7.31, 4.896, 9.194], [0.066, 1.626, 9.281], [3.655, 7.618, 9.375], [8.397, 9.502, 10.624], [0.895, 2.683, 10.14], [10.016, 8.405, 7.818], [2.273, 7.023, 7.047], [2.165, 5.665, 6.149], [7.548, 6.526, 11.677], [5.89, 4.426, 8.513], [10.462, 2.546, 6.226], [2.137, 4.033, 8.218], [7.879, 7.685, 6.004], [3.794, 1.722, 15.265], [8.198, 4.75, 6.313], [9.816, 9.944, 7.317], [5.176, 10.099, 6.675], [4.969, 8.501, 6.897], [7.59, 0.715, 6.208], [7.555, 2.228, 13.6], [7.207, 6.254, 10.1], [8.616, 7.689, 7.441], [6.069, 2.554, 13.134], [1.084, 4.909, 12.156], [9.627, 8.493, 10.769], [2.608, 6.528, 8.572], [7.914, 3.779, 10.207], [9.007, 10.452, 5.992], [2.212, 1.773, 15.689], [3.601, 2.765, 9.994], [7.76, 0.396, 9.975], [2.601, 0.284, 11.573], [3.49, 7.952, 6.452], [2.863, 7.349, 15.892], [9.006, 7.34, 11.726], [9.051, 1.336, 9.744], [6.76, 0.804, 11.115], [8.546, 9.016, 5.24], [1.389, 4.006, 13.473], [6.987, 0.029, 8.592], [0.841, 7.789, 7.096], [8.214, 6.169, 5.47], [1.482, 3.083, 5.865], [4.13, 7.848, 15.049], [3.404, 10.139, 12.864], [6.249, 7.796, 6.159], [5.566, 3.624, 7.114], [2.266, 3.562, 9.782], [6.468, 7.367, 12.504], [0.89, 0.224, 9.452], [2.477, 4.132, 6.633], [10.492, 2.224, 7.809], [8.676, 2.577, 12.462], [4.14, 7.054, 10.772], [2.666, 8.895, 9.719], [2.533, 5.782, 15.923], [5.664, 2.043, 7.427], [4.088, 3.887, 6.486], [4.992, 8.235, 8.486], [1.714, 9.884, 10.53], [6.736, 4.058, 6.066], [2.087, 4.76, 10.902], [9.41, 3.754, 5.883], [3.436, -0.034, 21.492], [0.963, 1.808, 17.437], [2.024, 5.222, 21.977], [2.128, 0.069, 17.77], [0.688, 7.229, 18.594], [8.645, 1.724, 23.456], [8.647, 8.72, 23.458], [4.28, 5.683, 18.735], [0.909, -0.027, 21.691], [6.16, 3.474, 21.692], [0.587, 8.724, 23.503], [0.745, 9.004, 17.46], [9.941, -0.028, 23.084], [10.433, 0.292, 16.448], [10.385, 9.735, 19.088], [2.025, 8.722, 21.977], [0.1, 3.416, 16.229], [8.646, 5.224, 23.459], [2.502, 8.782, 19.897], [8.794, 3.5, 19.438], [5.182, 3.34, 18.468], [9.971, 5.034, 19.801], [7.304, 5.178, 19.837], [7.859, 3.224, 14.84], [2.712, 6.906, 19.218], [6.238, 1.727, 17.897], [8.688, 6.967, 21.499], [3.395, 8.72, 23.45], [8.689, -0.032, 21.5], [0.586, 1.724, 23.504], [3.294, 0.064, 19.393], [7.888, 8.621, 19.789], [7.812, 7.19, 16.173], [6.161, -0.025, 21.691], [3.435, 3.47, 21.494], [0.907, 3.472, 21.689], [4.688, 6.972, 23.078], [2.486, 1.832, 19.802], [7.276, 8.724, 21.984], [2.023, 1.724, 21.976], [7.684, 0.34, 17.39], [5.834, 1.723, 23.505], [2.091, 5.16, 19.913], [8.609, 5.915, 17.708], [3.024, 7.956, 17.425], [4.688, -0.028, 23.077], [9.941, 3.472, 23.083], [3.35, 3.729, 19.246], [5.105, 0.218, 18.707], [0.91, 6.972, 21.69], [6.162, 6.974, 21.693], [6.23, 5.364, 18.117], [4.688, 3.472, 23.078], [5.835, 5.222, 23.506], [1.404, 8.096, 15.523], [8.802, 4.379, 16.086], [9.29, 8.481, 16.848], [7.275, 1.724, 21.983], [3.393, 1.721, 23.447], [3.395, 5.224, 23.448], [0.588, 5.222, 23.503], [9.94, 6.972, 23.083], [9.546, 9.158, 14.019], [9.319, 6.782, 19.373], [3.437, 6.968, 21.492], [7.42, 1.718, 19.778], [6.32, 7.333, 17.618], [8.686, 3.471, 21.5], [7.276, 5.223, 21.985], [5.835, 8.725, 23.505], [8.703, 10.141, 15.62], [7.814, 0.745, 14.163], [10.025, 2.048, 18.842], [3.69, 0.851, 13.878], [2.012, 3.948, 15.35], [2.521, 8.823, 13.198], [1.098, 6.445, 12.707], [9.101, 6.047, 15.076], [7.066, 9.608, 12.763], [8.598, -0.112, 19.303], [5.76, 4.479, 14.228], [4.98, 1.171, 16.236], [10.091, 4.624, 11.567], [2.301, 3.402, 17.646], [4.835, 9.57, 12.467], [7.081, 8.85, 15.298], [0.625, 8.108, 13.606], [4.343, 7.333, 12.745], [5.265, 9.147, 16.69], [4.177, 5.592, 13.281], [4.843, 1.84, 11.417], [7.683, 3.407, 17.688]]}, "run_times": ["melt and quench of 2 cells with the learned potential PET-MAD, 64 runs (164 atoms): 1,963 to 5,732 s each on 4 vCPUs (AMD EPYC, Intel Xeon).", "r²SCAN relaxation, 127 runs (164 atoms): 104 to 916 s each on 16 vCPUs (AMD EPYC, Intel Xeon).", "HSE06 single point, 4 runs (164 atoms): 477 to 692 s each on 16 vCPUs (AMD EPYC, Intel Xeon)."]}